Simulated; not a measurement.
{"material": "NbGa₃ on GaP(001)", "family": "metallic compounds on III–V and II–VI semiconductors", "design": {"semiconductor": "GaP", "face": "(001)", "contact": "NbGa3"}, "name": "NbGa₃ on GaP(001)", "semiconductor": "GaP", "semiconductor_face": "(001)", "contact": "NbGa3", "contact_structure": "relaxed from COD 8107412", "contact_space_group": "I4/mmm", "spin": "none, so any magnetic order is left out", "terminating_element": null, "segregated_element": null, "method": "Periodic cells of alternating semiconductor and contact, each with two interfaces and its own orientation of the contact, which takes the strain. The learned potential PET-MAD chose each cell's endings and arrangement. Our DFT code then relaxed all but the semiconductor's middle in r²SCAN (PAW, 480 eV). A barrier joins r²SCAN's Fermi level to the bulk's HSE06 band edges through the electrostatic potential in that middle, with spin–orbit coupling in the valence edge. It and the interface energy are means of the cell's two interfaces. The interface energy is against the bulk semiconductor and the strained contact, whose strain energy is the learned potential's, at the chemical potentials given, which are in the middle of any range that is left free, and against the pure element for any added atoms. That with no reservoir has each cell at the potentials that favour it least, of those that the two crystals allow. A relaxation has settled once its forces are under 0.12 eV/Å and the next step promises under 0.03 eV, or once they are under 0.35 eV/Å and two steps have gained under 0.03 eV.", "check_against_measurements": {"summary": "This method failed its comparison with measurements on such contacts. Against 47 published barriers of cleanly laid contacts on III–V crystals, nearly all pure metals and two on an antimony-covered face, it was 0.30 eV off (root mean square), and 0.19 eV too low on average. The difference between two contacts on one crystal was 0.22 eV off, which is worse than the 0.17 eV of predicting none, though the difference between two semiconductors under one metal did beat that. These compounds, the ordered alloys and interface energies are unchecked. So these values are this method's, and aren't known to be a real contact's.", "properties": {}}, "notes": ["with one cell, the barrier is that of the arrangement found, and another search could give a different one", "every interface is clean and at 0 K; the search lets the outer 3 to 4 Å of each crystal mix, which for a reactive metal can take up most or all of the contact, as that may be only 11 Å thick", "the search is short and can miss the lowest arrangement, and the barriers have no image lowering or band bending", "the k-mesh is shifted to leave out the zone's centre, so states at a band's very edge aren't sampled; a negative barrier means that the Fermi level lies in the band, and its size is rough", "VASP supplied the band edges' small steps from the k-mesh to the true extrema, and the spin–orbit shift"], "electron_barrier_eV": 1.43, "hole_barrier_eV": 0.8, "hse06_band_gap_eV": 2.23, "interface_energy_J_per_m2": 0.89, "interface_energy_with_no_reservoir_J_per_m2": 1.26, "values_are": "means over the cells", "cells_without_a_result": 0, "barrier_standard_error_eV": 0.14, "barrier_standard_error_is": "from the 0.14 eV by which such a contact's cells usually scatter", "chemical_potentials_against_the_elements_eV": {"Ga": -0.23, "P": -0.82, "Nb": -0.69}, "cells": [{"contact_face": "(001)", "contact_strains_percent": [1.7, 1.7], "area_angstrom2": 59.4, "formula": "Ga72Nb16P36", "electron_barrier_eV": 1.43, "hole_barrier_eV": 0.8, "interface_energy_J_per_m2": 0.89, "k_mesh": [4, 4, 1], "largest_force_eV_per_angstrom": 0.035, "relaxation_settled": true, "thickest_mixed_layer_angstrom": 0.0, "contact_atoms": 56, "contact_atoms_over_3.6_angstrom_from_the_semiconductors": 40, "structure_from_the_learned_potential": {"lattice_angstrom": [[7.707, 0.0, 0.0], [0.0, 7.707, 0.0], [-0.008, 3.848, 38.702]], "species": ["Ga", "Ga", "Ga", "Ga", "Ga", "Ga", "Ga", "Ga", "Nb", "Nb", "Nb", "Nb", "Ga", "Ga", "Ga", "Ga", "P", "P", "P", "P", "Ga", "Ga", "Ga", "Ga", "P", "P", "P", "P", "Ga", "Ga", "Ga", "Ga", "P", "P", "P", "P", "Ga", "Ga", "Ga", "Ga", "P", "P", "P", "P", "Ga", "Ga", "Ga", "Ga", "P", "P", "P", "P", "Ga", "Ga", "Ga", "Ga", "P", "P", "P", "P", "Ga", "Ga", "Ga", "Ga", "P", "P", "P", "P", "Ga", "Ga", "Ga", "Ga", "P", "P", "P", "P", "Ga", "Ga", "Ga", "Ga", "P", "P", "P", "P", "Ga", "Ga", "Ga", "Ga", "Nb", "Nb", "Nb", "Nb", "Ga", "Ga", "Ga", "Ga", "Ga", "Ga", "Ga", "Ga", "Nb", "Nb", "Nb", "Nb", "Ga", "Ga", "Ga", "Ga", "Ga", "Ga", "Ga", "Ga", "Ga", "Ga", "Ga", "Ga", "Nb", "Nb", "Nb", "Nb", "Ga", "Ga", "Ga", "Ga"], "cartesian_positions_angstrom": [[3.854, 5.79, -14.354], [3.854, 1.936, -14.354], [7.707, 1.936, -14.354], [7.707, 5.79, -14.354], [5.78, 0.008, -14.317], [1.926, 0.008, -14.317], [1.926, 3.862, -14.317], [5.78, 3.862, -14.317], [3.857, 0.008, -12.172], [3.857, 3.861, -12.172], [0.003, 0.008, -12.172], [0.003, 3.861, -12.172], [1.931, 1.933, -12.061], [1.931, 5.787, -12.061], [5.785, 1.933, -12.061], [5.785, 5.787, -12.061], [3.854, 1.932, -10.308], [3.854, 5.785, -10.307], [0.001, 5.785, -10.308], [0.001, 1.932, -10.308], [1.926, 1.926, -8.854], [5.78, 5.78, -8.854], [1.926, 5.78, -8.855], [5.78, 1.926, -8.855], [5.781, 3.853, -7.501], [1.928, 3.853, -7.501], [1.926, -0.001, -7.501], [5.781, -0.001, -7.501], [3.855, 3.854, -6.135], [3.855, 0.001, -6.136], [0.001, 3.854, -6.136], [0.001, 0.001, -6.135], [3.854, 5.781, -4.769], [3.854, 1.927, -4.769], [0.0, 5.781, -4.769], [0.0, 1.927, -4.769], [5.781, 1.927, -3.406], [5.781, 5.781, -3.406], [1.927, 1.927, -3.406], [1.927, 5.781, -3.406], [5.781, 3.854, -2.044], [5.781, 0.0, -2.044], [1.927, 3.854, -2.044], [1.927, 0.0, -2.044], [0.0, 0.0, -0.681], [0.0, 3.854, -0.681], [3.854, 0.0, -0.681], [3.854, 3.854, -0.681], [0.0, 1.927, 0.681], [0.0, 5.781, 0.681], [3.854, 1.927, 0.681], [3.854, 5.781, 0.681], [1.927, 5.781, 2.044], [1.927, 1.927, 2.044], [5.781, 5.781, 2.044], [5.781, 1.927, 2.044], [1.927, 0.0, 3.406], [1.927, 3.854, 3.406], [5.781, 0.0, 3.406], [5.781, 3.854, 3.406], [3.854, 3.854, 4.769], [3.854, 0.0, 4.769], [7.708, 3.854, 4.769], [7.708, 0.0, 4.769], [3.853, 5.78, 6.13], [3.853, 1.926, 6.13], [7.707, 5.78, 6.129], [7.707, 1.926, 6.129], [1.926, 5.781, 7.496], [1.926, 1.928, 7.496], [5.781, 1.928, 7.496], [5.781, 5.781, 7.496], [1.926, 7.707, 8.858], [5.779, 7.707, 8.858], [5.779, 3.854, 8.86], [1.926, 3.854, 8.86], [-0.0, 3.853, 10.216], [3.853, 7.707, 10.216], [-0.0, 7.707, 10.216], [3.853, 3.853, 10.217], [3.848, 1.926, 11.672], [3.848, 5.78, 11.672], [7.702, 5.78, 11.671], [7.702, 1.926, 11.671], [3.852, 7.706, 13.424], [3.852, 3.853, 13.424], [-0.002, 3.853, 13.424], [-0.002, 7.706, 13.424], [5.777, 1.924, 13.535], [5.777, 5.778, 13.535], [1.923, 5.778, 13.535], [1.923, 1.924, 13.535], [5.77, 7.707, 15.674], [5.77, 3.853, 15.674], [1.916, 3.853, 15.674], [1.916, 7.707, 15.674], [7.698, 1.927, 15.716], [3.844, 5.781, 15.716], [7.698, 5.781, 15.716], [3.844, 1.927, 15.716], [7.701, 7.71, 17.88], [7.701, 3.856, 17.88], [3.847, 7.71, 17.88], [3.847, 3.856, 17.88], [1.922, 5.782, 17.847], [1.922, 1.928, 17.847], [5.776, 5.782, 17.847], [5.776, 1.928, 17.847], [7.698, 5.782, 20.032], [7.698, 1.928, 20.032], [3.844, 5.782, 20.032], [3.844, 1.928, 20.032], [1.918, 7.71, 20.032], [1.918, 3.856, 20.032], [5.772, 7.71, 20.032], [5.772, 3.856, 20.032], [5.773, 1.931, 22.187], [5.773, 5.784, 22.187], [1.92, 1.931, 22.187], [1.92, 5.784, 22.187], [7.703, 7.711, 22.228], [7.703, 3.857, 22.228], [3.849, 7.711, 22.228], [3.849, 3.857, 22.228]]}, "structure_relaxed_in_r2scan": {"lattice_angstrom": [[7.707, 0.0, 0.0], [0.0, 7.707, 0.0], [-0.009, 3.848, 38.75]], "species": ["Ga", "Ga", "Ga", "Ga", "Ga", "Ga", "Ga", "Ga", "Nb", "Nb", "Nb", "Nb", "Ga", "Ga", "Ga", "Ga", "P", "P", "P", "P", "Ga", "Ga", "Ga", "Ga", "P", "P", "P", "P", "Ga", "Ga", "Ga", "Ga", "P", "P", "P", "P", "Ga", "Ga", "Ga", "Ga", "P", "P", "P", "P", "Ga", "Ga", "Ga", "Ga", "P", "P", "P", "P", "Ga", "Ga", "Ga", "Ga", "P", "P", "P", "P", "Ga", "Ga", "Ga", "Ga", "P", "P", "P", "P", "Ga", "Ga", "Ga", "Ga", "P", "P", "P", "P", "Ga", "Ga", "Ga", "Ga", "P", "P", "P", "P", "Ga", "Ga", "Ga", "Ga", "Nb", "Nb", "Nb", "Nb", "Ga", "Ga", "Ga", "Ga", "Ga", "Ga", "Ga", "Ga", "Nb", "Nb", "Nb", "Nb", "Ga", "Ga", "Ga", "Ga", "Ga", "Ga", "Ga", "Ga", "Ga", "Ga", "Ga", "Ga", "Nb", "Nb", "Nb", "Nb", "Ga", "Ga", "Ga", "Ga"], "cartesian_positions_angstrom": [[3.855, 5.788, -14.348], [3.855, 1.935, -14.348], [7.709, 1.935, -14.348], [7.709, 5.788, -14.348], [5.783, 0.008, -14.339], [1.929, 0.008, -14.339], [1.929, 3.862, -14.339], [5.783, 3.862, -14.339], [3.856, 0.007, -12.171], [3.856, 3.861, -12.171], [0.002, 0.007, -12.171], [0.002, 3.861, -12.171], [1.929, 1.934, -12.087], [1.929, 5.787, -12.087], [5.783, 1.934, -12.087], [5.783, 5.787, -12.087], [3.856, 1.934, -10.307], [3.856, 5.788, -10.307], [0.002, 5.788, -10.307], [0.002, 1.934, -10.307], [1.929, 1.93, -8.864], [5.783, 5.784, -8.864], [1.929, 5.784, -8.864], [5.783, 1.93, -8.864], [5.782, 3.856, -7.502], [1.928, 3.856, -7.502], [1.928, 0.003, -7.502], [5.782, 0.003, -7.502], [3.855, 3.854, -6.134], [3.855, 0.0, -6.134], [0.001, 3.854, -6.134], [0.001, 0.0, -6.134], [3.854, 5.781, -4.769], [3.854, 1.927, -4.769], [0.0, 5.781, -4.769], [0.0, 1.927, -4.769], [5.781, 1.927, -3.406], [5.781, 5.781, -3.406], [1.927, 1.927, -3.406], [1.927, 5.781, -3.406], [5.781, 3.854, -2.044], [5.781, 0.0, -2.044], [1.927, 3.854, -2.044], [1.927, 0.0, -2.044], [0.0, 0.0, -0.681], [0.0, 3.854, -0.681], [3.854, 0.0, -0.681], [3.854, 3.854, -0.681], [0.0, 1.927, 0.681], [0.0, 5.781, 0.681], [3.854, 1.927, 0.681], [3.854, 5.781, 0.681], [1.927, 5.781, 2.044], [1.927, 1.927, 2.044], [5.781, 5.781, 2.044], [5.781, 1.927, 2.044], [1.927, 0.0, 3.406], [1.927, 3.854, 3.406], [5.781, 0.0, 3.406], [5.781, 3.854, 3.406], [3.854, 3.854, 4.769], [3.854, 0.0, 4.769], [7.708, 3.854, 4.769], [7.708, 0.0, 4.769], [3.852, 5.78, 6.13], [3.852, 1.927, 6.13], [7.706, 5.78, 6.132], [7.706, 1.927, 6.132], [1.925, 5.782, 7.496], [1.925, 1.926, 7.496], [5.778, 1.926, 7.496], [5.778, 5.782, 7.496], [1.924, 7.708, 8.865], [5.779, 7.708, 8.865], [5.779, 3.854, 8.863], [1.924, 3.854, 8.862], [-0.003, 3.854, 10.224], [3.851, 7.708, 10.224], [-0.003, 7.708, 10.226], [3.851, 3.854, 10.223], [3.85, 1.928, 11.665], [3.85, 5.781, 11.665], [7.704, 5.781, 11.665], [7.704, 1.928, 11.665], [3.849, 7.708, 13.442], [3.849, 3.855, 13.442], [-0.004, 3.855, 13.442], [-0.004, 7.708, 13.442], [5.776, 1.928, 13.527], [5.776, 5.782, 13.527], [1.922, 5.782, 13.527], [1.922, 1.928, 13.527], [5.775, 7.709, 15.691], [5.775, 3.856, 15.691], [1.922, 3.856, 15.691], [1.922, 7.709, 15.691], [7.702, 1.928, 15.701], [3.848, 5.782, 15.701], [7.702, 5.782, 15.701], [3.848, 1.928, 15.701], [7.702, 7.709, 17.873], [7.702, 3.855, 17.873], [3.848, 7.709, 17.873], [3.848, 3.855, 17.873], [1.921, 5.782, 17.849], [1.921, 1.928, 17.849], [5.774, 5.782, 17.849], [5.774, 1.928, 17.849], [7.701, 5.782, 20.049], [7.701, 1.928, 20.049], [3.847, 5.782, 20.049], [3.847, 1.928, 20.049], [1.92, 7.709, 20.048], [1.92, 3.855, 20.048], [5.774, 7.709, 20.049], [5.774, 3.855, 20.049], [5.774, 1.929, 22.227], [5.774, 5.782, 22.227], [1.921, 1.929, 22.227], [1.921, 5.782, 22.227], [7.701, 7.709, 22.246], [7.701, 3.856, 22.246], [3.848, 7.709, 22.246], [3.848, 3.856, 22.246]]}}], "notes_on_the_results": {"notes": ["the search could add or remove atoms at the chemical potentials given, as if from a reservoir, and the interface energy includes what that gained; had the two crystals been their only source, with pure elements left over, the same cells would give 1.26 J/m², or less if those elements reacted in turn"]}, "run_times": ["structure search with the learned potential PET-MAD, 2 runs (124 to 155 atoms): 521 to 611 s each on 16 vCPUs (AMD EPYC, Intel Xeon).", "r²SCAN relaxation in our DFT code (124 atoms): 116 s on 16 vCPUs (Intel Xeon).", "r²SCAN single point in our DFT code (124 atoms): 358 s on 16 vCPUs (AMD EPYC)."]}